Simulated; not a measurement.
{"formula": "Al2VCl8", "space_group": "C2/c", "property": "band gap and magnetic moments under pressure", "method": {"name": "r²SCAN+U+rVV10 (U = 1 eV on V), from cells of slightly less and more volume with the shape and atoms relaxed, at 0 K", "program": "dft", "known_error": "In our tests of r²SCAN on nine mostly stiff crystals without moments, the gap's dE/d ln V was on average 1.0 eV from the measured one and its dE/dP 7 meV per GPa, though a soft crystal's error per GPa can be many times that, and those tests say nothing of a magnet's slopes."}, "notes": ["Its molecules, chains or layers are only weakly bound to one another, so the modulus, and any slope per GPa, is rough.", "The remaining notes are on the crystal's structure and ground state.", "In our tests on five chlorides and bromides, the gap in r²SCAN with a U was up to 1.5 eV too narrow.", "r²SCAN+U+rVV10 can choose the wrong magnetic order, or give one to a crystal that really has none."], "caution": "Some of these results are doubtful; see the notes after them.", "values": {"gap_slope_with_pressure_meV_per_GPa": -19.3, "gap_slope_with_log_volume_eV": 0.22, "least_direct_gap_slope_with_log_volume_eV": 0.22, "log_moment_slope_with_log_volume": 0.0, "hydrostatic_bulk_modulus_GPa": 11.5}, "structure": {"cell": {"a": 16.888, "b": 7.51, "c": 11.634, "beta": 131.62}, "sites": [["Al", "8f", 0.0897, 0.2549, 0.0351], ["V", "4e", 0, 1.0091, 0.25], ["Cl", "8f", 0.0703, 0.2282, 0.6873], ["Cl", "8f", 0.0884, 0.251, 0.2203], ["Cl", "8f", 0.1598, 0.015, 0.03], ["Cl", "8f", 0.164, 0.4888, 0.0511]], "relaxed_in": "r²SCAN+U+rVV10 (U = 1 eV on V)", "starting_structure": "a calculated one from the Materials Project"}, "ground_state": {"method": "r²SCAN+U+rVV10", "program": "dft", "energy_above_hull_meV_per_atom": 24, "band_gap_eV": 3.49, "magnetic_order": "antiferromagnetic", "kind_of_order_is_decided_in_this_method": false}, "notes_on_the_results": {"notes": ["With 2% less and more volume (steps of 0.02 in ln V), and the shape and atoms relaxed, in the same magnetic order, the pressure changes by +0.26 and −0.20 GPa, which is a bulk modulus of 11.5 GPa. Each 1% of volume changes a by 0.18%, b by 0.56% and c by 0.10%, and the angles too.", "The r²SCAN+U+rVV10 gap changes by −5 meV when squeezed and by +4 meV when stretched, so dE/d ln V is 0.22 eV and dE/dP is −19.3 meV per GPa.", "The gap stays direct, so the least direct gap has nearly the same slope.", "The integral of the spin density's size, which is 0.29 μB per atom, changes by −0.01% when squeezed and by +0.01% when stretched, so d ln m/d ln V is 0.00.", "A slope of under 1 eV in the volume is within the method's error, so even its sign is unsure.", "The remaining notes are on the crystal's structure and ground state.", "The magnetic order is undecided, since the lowest states are too close to rank with confidence.", "The gap depends on the order: in r²SCAN+U+rVV10 and on the same k-points, another state, with a net moment of 3.0 μB per formula unit, has a gap that is 0.07 eV narrower."]}, "run_times": {"this_property": ["r²SCAN+U+rVV10 relaxation in a fixed cell, 9 runs (22 atoms, 75 k-points, spin-polarised): from 35 s (1 step) to 2.0 min (5 steps) on 16 vCPUs (AMD EPYC), summing to 10 min.", "r²SCAN+U+rVV10 single point with band energies, 3 runs (22 atoms, 75 k-points, spin-polarised): from 42 s (bands at 28 k-points) to 64 s (bands at 50 k-points) on 16 vCPUs (AMD EPYC), summing to 2.5 min.", "Together these used 3.4 vCPU-hours."]}}